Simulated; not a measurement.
{"fragment": "CO2", "formula": "CO2", "covered_by": "CO*, 10 in the cell, or 9.0 a nm²", "face": "Mo(321)", "about": "Part of a network of reactions for the thermal atomic layer deposition of Mo on itself. The slab was cut from the crystal at rev-vdW-DF2's lattice (a = 3.149 Å), and is 8.2 Å thick, with its lowest 45% of atoms held. It has narrow (110) terraces, between close-packed steps. In rev-vdW-DF2's tests of this slab with Cl, CO and an adatom, a finer k-mesh than the energies' moved an energy of adsorption by up to 0.02 eV (0.9%), a wider cell (where the site was the same) by 0.010 eV (0.5%), and more held layers by 0.007 eV (0.4%), where the percentages are of those energies' mean size.", "method": "Plane-wave PAW DFT in our DFT code. rev-vdW-DF2 made the structures and vibrations, from starts that learned potentials proposed, and r²SCAN+rVV10, optB88-vdW and RPBE are single points on those structures. optB88-vdW is close kin to rev-vdW-DF2, so their agreement shows little. RPBE has no dispersion, so it binds large fragments too weakly, to the slab and to each other. A star marks what is adsorbed. Energies are electronic, with no zero-point energy unless they say so. PET-MAD ran with D3 dispersion. The slab is Mo66, with its lowest 30 atoms held, in a cell of 1.11 nm² by 25 Å, with a dipole correction. Its k-mesh is 2×2 shifted for structures and 3×3 for energies, which are extrapolated from a Gaussian smearing of 0.2 eV. Each energy had a search for lower electronic states. rev-vdW-DF2's also tested for a magnet, and the other methods have spin only where it found one. In a bond or a structure the slab's atoms are marked (s) and the layer's (l), and z is from the slab's highest atom under the layer alone. Atoms count as bonded within 1.22 times the sum of their covalent radii plus 0.1 Å, and hollows of different stacking aren't told apart. Wavenumbers are with the slab held still, so by the reduced mass the stretch of a bond to one of its atoms is too low, by up to about half where that atom is much the lighter. The layer is held still too, so the stretch of a heavy atom's bond to one of its light atoms can be several times too low. The layer's copies are spectators, and whatever the equation names is added to them. Every structure has that same count, which stay whole on the slab but are arranged anew, and its energy is taken against the layer alone, as its own search arranged it, which needn't be the lowest way. What is added can squeeze the spectators into the rest of a small cell, which can cost more than on a wide face at this coverage. Only a metal atom that is added, bare or in a complex, may bond to spectators, and not if one of its ligands is their like. Any other bond to one counts as another species, and so as another step. Whether such a layer would form, or last at a process's temperature, isn't tested here.", "the_layer_alone_in_rev-vdW-DF2": {"copies_by_their_bonds": {"C to 4 Mo; O to 1 Mo": 3, "C to 3 Mo; O to 2 Mo": 2, "C to 1 Mo": 2, "C to 2 Mo; O to 1 Mo": 1, "C to 3 Mo": 1, "C to 3 Mo; O to 1 Mo": 1}}, "known_errors": ["Against 9 binding energies of H, O and small molecules on Ru, Rh and Ir, derived from measurements, the mean absolute error was 0.33 eV (29% of the mean size) in rev-vdW-DF2, 0.49 (43%) in r²SCAN+rVV10, 0.33 (29%) in optB88-vdW and 0.29 (25%) in RPBE. In rev-vdW-DF2, all of them were too strong. RPBE's error is mostly that of NH₃ and two alkanes, which it binds too weakly or not at all. In rev-vdW-DF2, 7 differences between them of over 0.2 eV (0.61 on average) were 25% off, and 100% had the right sign. So rev-vdW-DF2 missed our pass mark (0.2 eV and 25%, with differences under 50% off and 85% right in sign). Trends between faces are barely tested. No measured case had a halogen, a precursor or a large ligand, or was on Mo or a compound.", "That check is of clean faces. Among spectators only two values were checked, water's binding among O on Ru and CO's barrier to burning among O on Rh (with 0.44 of a layer, against the measured 0.5), and the mean absolute error was 0.18 eV (20% of the mean size) in rev-vdW-DF2, 0.33 (37%) in r²SCAN+rVV10, 0.18 (21%) in optB88-vdW and 0.27 (30%) in RPBE. These are too few for a pass.", "A lower arrangement may exist. A fragment that is no step's reactant has seldom had such a start.", "Of 161 random states and tops on covered faces, a search twice as long from another seed found one lower by over 0.1 eV for 29 (18%), by 1.12 eV at most, and only a higher one for 25. It found one for 1 of the 2 that had none.", "In 14 random cases with no spin in the narrower cells, VASP's r²SCAN+rVV10 gave the saddles' heights over their two ends within 0.008 eV of this program's on average (1.0% of their mean size), and 0.04 eV at worst."], "search": "The learned potential PET-MAD relaxed 68 starts, and then 32 changes to the lowest. Some were set aside, as it broke up (4 starts). Another learned potential relaxed the lowest again. DFT relaxed 5 of the proposed structures.", "reaction": "CO2(g) → CO2*", "its_energy_eV": {"covered": {"rev-vdW-DF2": -1.12, "r²SCAN+rVV10": -1.16, "optB88-vdW": -1.14, "RPBE": -0.02, "range": "1.14 eV, 133% of their mean size (0.04 eV without RPBE)", "signs": "too near zero to tell"}, "clean": {"rev-vdW-DF2": -2.07, "r²SCAN+rVV10": -2.34, "optB88-vdW": -2.05, "RPBE": -1.08}}, "rise_from_the_clean_face_eV": {"rev-vdW-DF2": 0.95, "r²SCAN+rVV10": 1.18, "optB88-vdW": 0.91, "RPBE": 1.06, "range": "0.27 eV, 26% of their mean size (0.27 eV without RPBE)", "signs": "agree"}, "in_rev-vdW-DF2": {"bonded": "O to 1 Mo; C to 3 Mo; O to 2 Mo", "bonded_on_the_clean_face": "O to 2 Mo (×2); C to 2 Mo", "bonds_to_the_slab_Å": {"O1–Mo(s)": [2.11], "C2–Mo(s)": [2.13, 2.47, 2.59], "O3–Mo(s)": [2.19, 2.2]}, "own_bonds_Å": {"O1–C2": 1.29, "C2–O3": 1.34}, "bader_charge_e": -1.21, "bader_charges_e": {"O1": -1.1, "C2": 0.96, "O3": -1.08}, "work_function_eV": {"the_layer_alone": 5.98, "with_it": 6.13}, "wavenumbers_cm-1": "206 252 266 358 387 480 719 1064 1277", "to_the_nearest_spectators_Å": ["O1–C(l) 2.71", "O1–O(l) 2.83", "O3–C(l) 2.88"], "structure_Å": "O1 0.00 0.00 1.08; C2 0.91 0.17 0.19; O3 2.08 0.71 0.58; Mo(s) -1.35 -1.03 -0.17; Mo(s) 0.68 -0.38 -1.86; Mo(s) 1.75 2.15 -1.04; Mo(s) 3.43 0.21 -1.10; C(l) 1.14 -2.41 1.57; O(l) -1.74 2.23 1.18; C(l) 2.69 3.39 1.45"}, "run_times": ["a search for a fragment's layers with the learned potential PET-MAD (110 atoms): 4,876 s on 16 vCPUs (AMD EPYC).", "anneals by molecular dynamics, and relaxations with a learned potential, and not DFT (86 atoms): 76 s on one shared H100.", "relaxations with a learned potential, and not DFT, 2 runs (86 to 89 atoms): 1 to 4 s each on one shared H100.", "rev-vdW-DF2 relaxation of a slab in our DFT code, 10 runs (86 to 89 atoms): 118 to 554 s each on 16 vCPUs (AMD EPYC, Intel Xeon).", "rev-vdW-DF2 single point on a slab in our DFT code, with a search for lower electronic states, 3 runs (86 to 89 atoms): 34 to 448 s each on 16 vCPUs (AMD EPYC).", "a search for a fragment's poses with the learned potential PET-MAD (69 atoms): 437 s on 16 vCPUs (Intel Xeon).", "a search for a fragment's poses among spectators with the learned potential PET-MAD (89 atoms): 408 s on 16 vCPUs (AMD EPYC).", "r²SCAN+rVV10 single point on a slab in our DFT code, with a search for lower electronic states, 2 runs (86 to 89 atoms): 206 to 329 s each on 16 vCPUs (AMD EPYC, Intel Xeon).", "optB88-vdW single point on a slab in our DFT code, with a search for lower electronic states, 2 runs (86 to 89 atoms): 91 to 183 s each on 16 vCPUs (AMD EPYC, Intel Xeon).", "RPBE single point on a slab in our DFT code, with a search for lower electronic states, 2 runs (86 to 89 atoms): 62 to 72 s each on 16 vCPUs (AMD EPYC, Intel Xeon).", "rev-vdW-DF2 force constants of an adsorbate by finite differences in our DFT code (89 atoms): 898 s on 16 vCPUs (Intel Xeon)."]}